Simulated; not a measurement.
{"formula": "BAs", "space_group": "F-43m", "property": "point defect", "of": {"defect": "Se on As's site"}, "method": {"name": "r²SCAN supercell at one k-point, searched from several starting structures in PBEsol, corrected for its size, and set against HSE06's band edges, with the energies of the states that are stable or nearly so from a larger supercell of 128 atoms", "program": "VASP 6.6.1, with our DFT code for the band edges and the permittivity, and pydefect 0.10.1 for the correction", "known_error": "Twenty donors' levels were 0.15 eV from measured ones on average, but the seven deeper than 0.1 eV were 0.4 off and the worst 1.4; formation energies were 0.5 eV off for Schottky and Frenkel pairs, nearly all in halides, and a like calculation of neutral oxygen vacancies was 0.8 eV off; those tests had no larger supercell."}, "notes": ["Charges from +1 to −1 were calculated, in a supercell of 54 atoms whose images lie 10.1 Å apart. There, at one mean-value k-point, away from Γ, VASP relaxed eight defect structures with PBEsol, and then, with r²SCAN, the best at each charge that the defect held. A relaxation stops, often at its first step in the second functional, once it is predicted to gain under 4 meV more in the first or 8 meV in the second, and that gain is counted. One that runs out of steps may have up to 50 meV left. The size correction (after Kumagai and Oba) uses a static permittivity of 9.4.", "Only the nearest neighbours are listed, so longer bonds may be left out.", "The remaining notes are on the crystal's structure and ground state.", "The gap in r²SCAN is typically 20 to 30% too narrow, by our tests."], "caution": "Some of these results are doubtful; see the notes after them.", "structure": {"cell": {"a": 4.784}, "sites": [["B", "4a", 0, 0, 0], ["As", "4c", 0.25, 0.25, 0.25]], "relaxed_in": "r²SCAN", "starting_structure": "a measured one from the Crystallography Open Database"}, "values": {"host_band_gap_eV": 1.83, "stable_charges": [1, 0], "further_charges_may_be_stable": true, "transition_levels": [{"charges": "+1/0", "above_valence_band_eV": null, "below_conduction_band_eV": null}], "formation_energy_with_fermi_level_at_valence_band_top_eV": {"+1": 0.71, "0": null}, "formation_energy_with_fermi_level_in_mid_gap_eV": 1.62, "growth_for_these_energies": {"favours_the_defect": "most", "chemical_potentials_from_elements_at_0_K_eV": {"Se": -0.24, "As": 0.0}, "in_equilibrium_with": ["the phases into which the crystal would decompose, in its place", "solid B₆As from the Materials Project", "solid As₄Se₄ from the Materials Project"]}}, "ground_state": {"method": "r²SCAN", "program": "our DFT code", "energy_above_hull_meV_per_atom": 19, "magnetic_order": "none"}, "notes_on_the_results": {"notes": ["Aligned by the mean electrostatic potential, HSE06's valence-band top lies 0.30 eV below r²SCAN's, and its conduction-band bottom 0.16 eV above r²SCAN's, whose gap is 1.38 eV with the supercell's settings. Unless it is said below, a deep level stays put while those edges move, so its depth changes by that edge's shift.", "With r²SCAN, VASP also relaxed the states that are stable or nearly so in a larger supercell, of 128 atoms whose images lie 13.5 Å apart, and corrected them likewise. That changed their energies by −0.01 eV at +1 and −0.04 eV at 0. The results include those changes, while the structures and any other state's energy are the first cell's. Counting from the valence-band top, the first cell alone gave (+1/0) not settled.", "The level (+1/0) isn't settled: at a charge of 0, the search for a trapped electron found only one that has at most a quarter of its orbital on any one atom, and whose depth this method can't give. It isn't known whether the defect can turn negative.", "At a charge of +1, it has 4 B at 2.11 Å, where As had 4 B at 2.07 Å.", "These energies put the crystal 19 meV per atom above its competing phases of other formulas, which is within the functional's error, so it is taken as level with them, which narrows the chemical potentials' range or fixes them.", "These further numbers aren't settled. By r²SCAN's own states, at +1, 0 and −1, (+1/0) lies 0.06 eV inside the conduction band. A carrier in a wide orbital is counted from its band edge there, and moves with it from r²SCAN to HSE06. The energy of an electron in a wide orbital depends on the cell. At its one k-point, the perfect crystal's lowest empty level lies 0.56 eV above the conduction-band bottom. At a charge of 0 the search for a trapped electron found one that is bound by 0.07 eV, but only 17% of it lies on its leading atom. The distortion that traps the electron costs 0.13 eV, so that its light would peak at 1.63 eV.", "These numbers aren't settled, and are only for information. With the Fermi level at the valence-band top, the formation energy came out at 2.49 eV or less at a charge of 0. A bound isn't a run's energy, but that of the next charge with a weakly bound carrier added.", "With the Fermi level at the valence-band top, the formation energy is 5.04 eV at a charge of −1. By these runs that charge is never stable, and in a larger cell the defect may not keep it."]}, "run_times": {"this_property": ["Our DFT code, r²SCAN single point (2 atoms, 7×7×7 k-mesh): 3 s on 4 vCPUs (AMD EPYC).", "Our DFT code, HSE06 single point with band energies (2 atoms, 8×8×8 k-mesh, bands at 2 k-points): 8 s on 16 vCPUs (AMD EPYC).", "Our DFT code, r²SCAN single point with band energies (2 atoms, 9×9×9 k-mesh, bands at 4 k-points): 4 s on 4 vCPUs (AMD EPYC).", "Our DFT code, r²SCAN DFPT Γ-point phonons, permittivity and Born charges with their ground state (2 atoms, 7×7×7 k-mesh, 7×7×7 k-mesh for the density and further k-points of its own for the field's response): 9 s on 4 vCPUs (AMD EPYC).", "pydefect, finite-size charge corrections, 12 runs: 2 to 3 s each on 4 vCPUs, summing to 27 s.", "Its runs, timed or not, include those on the perfect crystal, and any on an element, but not those behind its hull of competing phases."]}}